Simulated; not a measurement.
{"formula": "Rh", "space_group": "P6_3/mmc", "property": "optical response and colour of a metal", "method": {"name": "r²SCAN", "program": "dft", "known_error": "In our tests on 21 metals, its reflectance near 633 nm missed the measured one by 4 percentage points in the median, but by 19 to 28 in copper, TiN and AuAl₂, and in an earlier test by 38 in VN."}, "notes": ["The spectrum is that of independent particles, without local fields or spin–orbit coupling. The free electrons' damping isn't calculated, but taken as 0.1 eV. The transitions between bands are smeared by 0.1 eV, and their lifetimes, which would smooth peaks and dips, are left out.", "A reflectance is a flat surface's at normal incidence, and the colour is that of its mirror reflection in daylight. They and ε are means over polarisations. The film is free-standing and has that mean ε, and the sunlight is AM1.5G. The sphere is far smaller than the wavelength, and a value for a range is a mean over photon energy.", "The lowest plasmon is taken as the first energy at which ε₁ rises through zero with an ε₂ under 2, or under 5 if that zero is sharp. The strongest peak of energy loss can lie far higher. Over 8 eV ε₁ often grazes zero, so the plasmon can be many eV wide, and another zero could have counted. Its energy hasn't been tested against measurement."], "caution": "The crystal's structure or ground state is in some doubt; see the notes after the results.", "values": {"unscreened_plasma_energy_of_free_electrons_eV": 8.33, "polarisation_of_plasmon_and_onset": "none, as they are those of the mean ε", "lowest_plasmon_eV": 9.25, "interband_onset_eV": null, "reflectance_percent": {"450 nm": 78, "550 nm": 81, "633 nm": 80, "650 nm": 80}, "permittivity_at_633_nm": {"ε1": -33, "ε2": 34}, "interband_ε2": {"0.5 eV": 164, "0.75 eV": 126, "1 eV": 100, "1.25 eV": 76, "1.5 eV": 46, "2 eV": 33, "3 eV": 15, "5 eV": 4.2}, "plasmonic_quality_−ε1/ε2_at_633_nm": 0.95, "colour_CIELAB": {"L*": 92, "a*": 0, "b*": 2, "C*": 2}, "sunlight_absorbed_by_an_opaque_piece_percent": 17, "daylight_through_a_10_nm_film_percent": 10, "width_of_hyperbolic_range_eV": 0.0, "absorption_of_a_small_sphere_in_water_um2_per_um3": {"400 to 700 nm": 6.1, "700 to 1350 nm": 1.3}, "mean_interband_ε2_from_800_to_2500_nm": 98}, "measured": ["Measured on Rh (Fm-3m): plasma energy 5.19 eV (from infrared Drude fit, optical)."], "structure": {"cell": {"a": 2.689, "c": 8.776}, "sites": [["Rh", "2a", 0, 0, 0], ["Rh", "2c", "1/3", "2/3", 0.25]], "relaxed_in": "r²SCAN", "starting_structure": "a calculated one from the Alexandria database"}, "ground_state": {"method": "r²SCAN", "program": "dft", "energy_above_hull_meV_per_atom": 22, "magnetic_order": "none"}, "notes_on_the_results": {"notes": ["The free electrons' plasma energy is 8.33 eV (8.3 across c and 8.4 along c). With the transitions between bands, the lowest plasmon lies at 9.25 eV, where the mean ε₁ rises through zero and ε₂, with the free electrons' part, is 1.1.", "The mean ε₂ of the transitions between bands is already over 1 at 0.3 eV, the lowest energy that is looked at, so no onset is given. A clear window, in which it stays under 1 just above the plasmon, is looked for only where the plasmon lies under 5 eV.", "At 633 nm, depending on the polarisation, it reflects 77% across c and 86% along c, a contrast of 9 points.", "The absorption of a small sphere of it in water has no strong, clear peak between 0.5 and 5 eV, but rises to 72 μm² per μm³ by 5 eV. The sphere's plasmon needs ε₁ near −3.5 and a small ε₂.", "The remaining notes are on the crystal's structure and ground state.", "Another structure of this formula, a measured one (COD 9008482) in space group Fm-3m, lies 22 meV per atom below the crystal."]}, "run_times": {"this_property": ["r²SCAN single point with independent-particle optics (4 atoms, 1,280 k-points, 38 empty bands): 4.8 min on 4 vCPUs (AMD EPYC)."]}}